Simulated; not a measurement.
{"material": "amorphous Al₀.₆Sc₀.₄O₀.₉₁N₀.₃₉ on monolayer WSe₂", "family": "amorphous insulators on monolayer channels", "design": {"channel": "WSe2", "host": "Al", "guest": "Sc", "share": 0.4, "nitrogen": 0.3}, "what": "band alignment of amorphous Al₀.₆Sc₀.₄O₀.₉₁N₀.₃₉ and monolayer WSe₂, as the mean of 13 stacks", "method": "A stack is periodic, with one perfect trigonal prismatic sheet of 12 formula units between the two faces of a film of the insulator. The film was melted and quenched alone by the learned potential PET-MAD, with every mass set to 25 u, and four hydrogens on each face, which extra anions balance (two H₂O in an oxide). Restraints kept it within 21 Å, the anions apart, and each hydrogen on an anion near its face. That potential, with D3's dispersion, laid the sheet on the film and set the stack's height. Then r²SCAN+rVV10 relaxed its atoms for up to about eight steps at Γ, and r²SCAN at one other k-point lined up the sheet and the film's middle by the potentials at their atoms. The insulator's edges are medians over 6 cells of the glass alone, which PET-MAD quenched and r²SCAN relaxed. They are from PBE0 with 1/ε∞ of exact exchange, in one snapshot of PET-MAD's zero-point and 300 K vibrations. The sheet is cut from the 2H crystal, as r²SCAN+rVV10 relaxes that. Its edges are the free sheet's in HSE06, each moved as spin–orbit coupling moves r²SCAN's. The code is our DFT code, but for the crystal, the spin–orbit shifts and the glass's ε∞, which are VASP's. VASP is version 6.6.1, in our patched build r9 for the channel, and our patched build r10 for the permittivity. Stacks and cells of the glass are tested by their structures, with limits of our own, and those that fail are left out of the means. A stack fails if its film flew apart in the melt, if its film is polarised, if it holds a molecule of N₂, or if it partly crystallised. A cell of the glass fails for either of the last two reasons, and also counts as partly crystallised if neighbouring cations' bond-order vectors q₆ overlap by over 0.5 on average. One with a bond between two anions is also run in r²SCAN on 2×2×2 k-points, and fails unless it has a gap of at least 0.5 eV there. Any that fail several tests are counted under only one. The method's own check against measurements was made without these tests. A film counts as polarised if its ions' formal charges, such as −2 for O, add up to a dipole of over 15 e Å, or if its potential varies by over 1 eV with depth. That potential is r²SCAN's at the atoms, less the bulk glass's, averaged over each of six layers 3 Å deep, and without the part that the two surfaces share in the median of this design's films. PET-MAD gives forces in two ways, as the gradient of its energy and by a quicker direct prediction, which needn't agree with it. The glass alone was quenched with the gradient. The stacks, and the glasses in the method's own check against measurements, were quenched with the direct forces. The optical permittivity is from r²SCAN in VASP.", "check_against_measurements": {"summary": "This method failed its check, against 20 barriers for holes by photoemission on MoS₂ and WS₂ of one or more layers. A change of insulator was 1.31 eV off (root mean square), where 0.5 was allowed and predicting no change gives 1.28. The values were 1.0 eV off, and the worst, one each of TiO₂ and ZnO, 2.5 eV. Three changes of channel on silica were 0.95 eV off, against 0.57. Six conduction edges by internal photoemission were from 0.4 eV too low to 1.4 eV too high. These figures are from before hydrogen was tethered to the anions in the melt. The channel's gap, which the barrier for electrons subtracts, is unchecked, as are the density, the permittivity and the bonds.", "properties": {}}, "caveats": ["A stack has a gap if r²SCAN gives it over 0.3 eV at its one k-point. The others are averaged in, and the mean is unsound if they are the majority.", "By our own rule, a cell is partly crystallised if its cations' strongest Bragg peak is over half a perfect crystal's. Glassy ones have 0.15 to 0.4 of it, and some lie between.", "The hybrid's gaps of these glasses can miss those of real films by about 2 eV either way. Silica's is 9.9 eV against a measured 8.9 (Afanas'ev and Stesmans, 2000).", "The quick quench leaves defects in some films, such as molecules of water, or silicon with under four anions."], "caution": "Some of these results are doubtful; see the notes after them.", "percent_of_stacks_with_a_gap": 100.0, "channel_gap_ev": 1.763, "values": {"electron_barrier_ev": 1.602, "hole_barrier_ev": 1.492, "insulator_gap_ev": 4.857, "density_g_cm3": 3.26, "optical_permittivity": 3.901}, "standard_errors_of_sampling": {"electron_barrier_ev": 0.13, "hole_barrier_ev": 0.092, "insulator_gap_ev": 0.065, "density_g_cm3": 0.014, "optical_permittivity": 0.013}, "standard_deviation_between_stacks_ev": 0.291, "with_the_glass_edges_from": {"r2scan": {"electron_barrier_ev": 1.155, "hole_barrier_ev": 0.538}, "hse06": {"electron_barrier_ev": 1.426, "hole_barrier_ev": 1.133}, "dielectric_dependent_pbe0_at_rest": {"electron_barrier_ev": 1.788, "hole_barrier_ev": 1.561}}, "tests_of_the_structures": {"stacks": {"calculated": 16, "passed": 13, "polarised": 3}, "cells_of_the_glass": {"calculated": 6, "passed": 6}}, "estimate_for_four_sheets": {"how": "No such stack was calculated. Four free sheets' edges are placed by the potentials at their outermost sheet's atoms, in the monolayer's line-up. They are from a 6×6 k-mesh, which can widen the gap by about 0.1 eV.", "electron_barrier_ev": 1.718, "hole_barrier_ev": 1.549, "channel_gap_ev": 1.59}, "definitions": "The barrier for holes is the channel's valence edge less the insulator's, and that for electrons is the insulator's conduction edge less the channel's. By our own rule, the glass's valence edge passes over one filled level for every 20 anions, which in oxides usually puts it 0.2 to 0.7 eV under the highest, and with nitrogen can put it further. Its conduction edge passes over up to as many empty levels that are spread over fewer than ten atoms.", "notes_on_the_results": {"caveats": ["The barriers rest on the dipoles of the film's faces, which the potential and the assumed amount of hydrogen set, and the standard errors leave that out. The potential feels no long-range field, and nothing keeps a film unpolarised. So a stack's barriers are for the film's middle, between faces whose own can differ by up to 1 eV in the stacks that count. An insulator that is grown on a sheet may meet it quite differently, and its screening of the sheet's gap isn't included."]}, "run_times": ["r²SCAN and HSE06 on the channel in our DFT code, 2 runs (3 to 12 atoms): 24 to 45 s each on 16 vCPUs (AMD EPYC, Intel Xeon).", "melt and quench of the film with PET-MAD, 16 runs (150 atoms): 1,250 to 2,654 s each on 4 vCPUs (AMD EPYC, Intel Xeon).", "relaxation of the sheet on the film with PET-MAD and D3, 16 runs (186 atoms): 527 to 788 s each on 4 vCPUs (AMD EPYC).", "r²SCAN+rVV10 relaxation of the stack in our DFT code, 16 runs (186 atoms): 102 to 157 s each on 16 vCPUs (AMD EPYC).", "melt, quench and vibrations of the glass with PET-MAD, on its energy's gradient, 6 runs (120 atoms): 4,163 to 4,284 s each on 4 vCPUs (AMD EPYC).", "r²SCAN relaxation of the glass in our DFT code, 6 runs (120 atoms): 93 to 362 s each on 16 vCPUs (AMD EPYC, Intel Xeon).", "levels of the glass in our DFT code, once with HSE06 and twice with dielectric-dependent PBE0, 6 runs (120 atoms): 163 to 599 s each on 16 vCPUs (AMD EPYC, Intel Xeon)."]}